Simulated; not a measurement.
{"formula": "Rb(H2SeO3)(HSeO3)", "space_group": "P2_12_12_1", "property": "relaxed structure and ground state", "method": {"name": "BLYP", "program": "dft", "in_general": "The crystal is relaxed with density functional theory in a plane-wave PAW code, using BLYP, a GGA functional, with spin. DFT starts from a learned potential's guess (PET-MAD or PET-OMat) where that lies near the starting structure, and from the starting structure too where the guess goes far. A few collinear magnetic orders are tried wherever a moment survives, and the relaxation keeps the starting symmetry unless such an order lowers it. All this is at 0 K, for perfectly ordered crystals, without zero-point energy, spin–orbit coupling, a Hubbard U or long-range dispersion forces."}, "structure": {"cell": {"a": 6.207, "b": 6.785, "c": 18.646}, "sites": [["Rb", "4a", 0.0223, 0.026, 0.3408], ["H", "4a", 0.0147, 0.2292, 0.7176], ["H", "4a", 0.1804, 0.0442, 0.1344], ["H", "4a", 0.2525, 0.6847, 0.5093], ["Se", "4a", 0.017, 0.9323, 0.9936], ["Se", "4a", 0.0575, 0.4409, 0.8511], ["O", "4a", -0.004, 0.4432, 0.4146], ["O", "4a", 0.0748, 0.6991, 0.8261], ["O", "4a", 0.1758, 0.3174, 0.7842], ["O", "4a", 0.2359, 0.5526, 0.5337], ["O", "4a", 0.2205, 0.8964, 0.6731], ["O", "4a", 0.2092, 0.0956, 0.9682]], "relaxed_in": "BLYP", "starting_structure": "a measured one from the Crystallography Open Database", "before_relaxation": {"space_group": "P2_12_12_1", "cell": {"a": 5.899, "b": 6.243, "c": 17.909}, "sites": [["Rb", "4a", 0.0121, 0.0163, 0.3322], ["H", "4a", 0.0215, 0.252, 0.7205], ["H", "4a", 0.1486, 0.0346, 0.1354], ["H", "4a", 0.232, 0.7093, 0.5114], ["Se", "4a", 0.0191, 0.9187, 0.9914], ["Se", "4a", 0.0337, 0.4536, 0.855], ["O", "4a", 0.027, 0.4393, 0.4147], ["O", "4a", 0.0588, 0.7203, 0.8285], ["O", "4a", 0.1729, 0.3248, 0.7889], ["O", "4a", 0.2067, 0.5674, 0.5417], ["O", "4a", 0.2417, 0.9059, 0.6752], ["O", "4a", 0.2425, 0.0708, 0.9733]]}}, "values": {"volume_Å3_per_atom": 16.36, "density_g_per_cm3": 2.9, "formation_energy_eV_per_atom": -1.004, "band_gap_eV": 3.97, "least_direct_gap_eV": 4.06, "magnetic_order": "none"}, "measured": ["Measured at an unlisted temperature: a = 5.899 Å, b = 6.243 Å and c = 17.909 Å (Kristallografiya 22, 69, 1977; COD 1530500). The relaxed volume is 19.1% larger. In the measured cell, the relaxed fractional coordinates put every atom within 0.27 Å of its measured place."], "notes_on_the_results": {"notes": ["Relaxed Rb(H₂SeO₃)(HSeO₃): space group P2_12_12_1, 48 atoms in the primitive cell, 16.36 Å³ per atom, 2.90 g/cm³", "Neighbours: Rb has 8 O at 2.99 to 3.55 Å [2 more O at 4.16 to 4.19 Å]. H1, H2 and H3 have 1 O at 1.01 to 1.03 Å, and face 1 O at 1.58 to 1.70 Å (O–H···O 170 to 178°). Se1 and Se2 have 3 O at 1.67 to 1.84 Å [SeO₃ trigonal pyramid]. O1 and O6 have 1 H at 1.58 to 1.69 Å on another atom, 1 Se at 1.70 to 1.71 Å and 1 Rb at 3.02 to 3.15 Å. O2 and O4 have 1 H at 1.01 Å, 1 Se at 1.82 to 1.84 Å and 1 Rb at 2.99 to 3.13 Å. O3 has 1 Se at 1.67 Å and 2 Rb at 3.17 and 3.34 Å. O5 has 1 H at 1.03 Å, 1 Se at 1.81 Å and 2 Rb at 3.43 and 3.55 Å.", "Formation energy: −1.004 eV per atom, from bcc Rb (space group Im-3m), H₂ molecules, trigonal Se (space group P3_121) and O₂ molecules.", "Magnetism: no moments survive from a start with parallel spins.", "Band gap (BLYP): 3.97 eV, indirect, from the zone-boundary point k = (0, 0.5, 0) to a point near k = (0.42, 0, 0). The least direct gap is 4.06 eV, at Γ. Here k is in the reciprocal axes of the conventional cell."]}, "run_times": {"this_calculation": ["The learned potential PET-MAD, first guess at the structure, which DFT may not use (48 atoms): 28 s on 4 vCPUs (AMD EPYC).", "BLYP single point (48 atoms, 18 k-points, spin-polarised): 49 s on 4 vCPUs (AMD EPYC).", "BLYP single point (48 atoms, 50 k-points): 52 s on 16 vCPUs (Intel Xeon).", "BLYP relaxation, 2 runs (48 atoms): 12 s (12 k-points, 2 steps) and 85 s (18 k-points, 14 steps) on 16 vCPUs.", "BLYP single point with band energies, 3 runs (48 atoms, 12 k-points): from 20 s (bands at 8 k-points) to 61 s (bands at 34 k-points) on 16 vCPUs, summing to 1.8 min.", "Together these used 74 vCPU-minutes."]}}